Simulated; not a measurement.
{"formula": "Zr2Ni2Bi", "space_group": "P4/mbm", "property": "orbital make-up of the electronic states", "method": {"name": "r²SCAN, with Löwdin's projections of the states", "program": "our DFT code", "known_error": "In our tests on 61 crystals, our DFT code and VASP agreed within 0.05 eV on a centre and 1 point on a share nine times in ten, but another choice of orbitals often changes a share by 10 to 60% of itself, and typically moves a centre by 0.1 eV, or by 0.3 for an early metal's d and 0.7 for a metal's p."}, "notes": ["Our DFT code projects the states on free atoms' orbitals, made orthogonal by Löwdin's method, and our own script averages over energy, so counts and shares are approximate.", "A shell's centre is the mean energy of the middle 80% of its filled states, over all its element's atoms, and its marks are the means around their 10% and 90% points. Its count includes its share of the bonds, so a formally empty shell has one too.", "Energies are from the Fermi level, and states are counted down to −12 eV, or −17 for Zr 4d, Bi 6s and Bi 6p. A shell may have gaps between its marks, so its centre is a mean and needn't be a level. Weight in a distant band can pull a mark far out, and the centre too.", "Densities of states are of both spins, and are converged to about 5%, except beside narrow peaks and in dips. Those at the Fermi level are averaged over about 0.1 eV, so beside a steep edge they take in its tail.", "The rest of the states lies in shells that aren't named, such as most elements' outer s, or in no orbital, as between the atoms. Most metals' empty p shells aren't projected on, so their neighbours' counts and shares take in part of that weight.", "These states are calculated without spin–orbit coupling, which would split Bi 6p."], "values": {"filled_shells": {"Zr 4d": {"electrons_per_atom": 3.1, "centre_eV": -2.42, "lower_mark_eV": -5.0, "upper_mark_eV": -0.4}, "Ni 3d": {"electrons_per_atom": 8.9, "centre_eV": -2.16, "lower_mark_eV": -3.3, "upper_mark_eV": -1.1}, "Bi 6s": {"electrons_per_atom": 1.6, "centre_eV": -12.08, "lower_mark_eV": -12.6, "upper_mark_eV": -8.0}, "Bi 6p": {"electrons_per_atom": 3.6, "centre_eV": -4.01, "lower_mark_eV": -5.9, "upper_mark_eV": -1.0}}, "states_at_the_fermi_level_per_eV_per_atom": 0.4, "mean_states_per_eV_per_atom_in_ranges_from_the_fermi_level": {"−1.5 to 0 eV": 0.94, "−0.3 to 0 eV": 0.47, "0 to 0.3 eV": 0.44, "0 to 1.5 eV": 0.75}, "shares_at_the_fermi_level_percent": {"Zr 4d": 54, "Ni 3d": 22, "Bi 6p": 6, "Bi 6s": 2, "the rest": 16}, "states_at_the_fermi_level_per_eV_per_atom_of_its_element": {"Zr 4d": 0.54, "Ni 3d": 0.22, "Bi 6s": 0.03, "Bi 6p": 0.13}}, "structure": {"cell": {"a": 6.967, "c": 3.681}, "sites": [["Zr", "4g", 0.1642, 0.6642, 0], ["Ni", "4h", 0.3772, 0.8772, 0.5], ["Bi", "2b", 0, 0, 0.5]], "relaxed_in": "r²SCAN", "starting_structure": "a calculated one from the Alexandria database"}, "ground_state": {"method": "r²SCAN", "program": "our DFT code", "energy_above_hull_meV_per_atom": 53, "magnetic_order": "none"}, "notes_on_the_results": {"notes": ["Within 1.5 eV of the Fermi level the density of states, per eV and atom and averaged over about 0.1 eV, is highest (1.66) at the lower end of that range. Within 1.5 eV of the Fermi level it is lowest (0.38) at +0.05 eV."]}, "run_times": {"this_property": ["Our DFT code, r²SCAN single point with density of states (10 atoms, 250 k-points, 1,800-point k-mesh for the density of states): 24 s on 16 vCPUs (AMD EPYC)."]}}